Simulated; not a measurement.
{"formula": "AgZn2GaO4", "space_group": "I-42m", "property": "point defect", "of": {"defect": "Zn vacancy"}, "method": {"name": "HSE06 supercell at one k-point, with the atoms held where r²SCAN left them after a search in PBEsol, and corrected for its size", "program": "VASP 6.6.1, with our DFT code for the band gap and the permittivities, and pydefect 0.10.1 for the correction"}, "notes": ["Charges from +2 to −2 were calculated, in a supercell of 64 atoms whose images lie 9.7 Å apart. There, at one mean-value k-point, away from Γ, VASP relaxed 26 defect structures with PBEsol, and then, with r²SCAN, the best at each charge that the defect held. A relaxation stops, often at its first step in the second functional, once it is predicted to gain under 4 meV more in the first or 8 meV in the second, and that gain is counted. One that runs out of steps may have up to 50 meV left. The size correction (after Kumagai and Oba) uses a static permittivity of 9.4 to 10.9 by axis.", "At a charge of 0 or above, the vacancy's holes can bond the anions around it in many ways. So further starting structures brought those anions together, or moved one towards the empty site. The most promising new structures, if any, were also relaxed in r²SCAN, and count where it finds them clearly lower. A still lower one isn't ruled out.", "Each charge's spin was chosen at a k-point that splits degenerate levels, and in PBEsol unless another came close there, so a higher one may be the true one.", "The remaining notes are on the crystal's structure and ground state.", "r²SCAN puts Cu's and Ag's filled d levels too high, so such a compound's gap is typically 0.8 to 1.5 eV too narrow, and can close."], "caution": "Some of these results are doubtful; see the notes after them.", "values": {"host_band_gap_eV": 1.65, "stable_charges": [0, -1, -2], "further_charges_may_be_stable": true, "transition_levels": [{"charges": "0/-1", "above_valence_band_eV": 0.93, "below_conduction_band_eV": 0.71}, {"charges": "-1/-2", "above_valence_band_eV": 1.3, "below_conduction_band_eV": 0.34}]}, "structure": {"cell": {"a": 4.84, "c": 8.588}, "sites": [["Ag", "2a", 0, 0, 0], ["Zn", "4d", 0, 0.5, 0.25], ["Ga", "2b", 0, 0, 0.5], ["O", "8i", 0.2091, 0.2091, 0.3637]], "relaxed_in": "r²SCAN", "starting_structure": "a calculated one from the Alexandria database"}, "ground_state": {"method": "r²SCAN", "program": "our DFT code", "energy_above_hull_meV_per_atom": 79, "magnetic_order": "none"}, "notes_on_the_results": {"notes": ["VASP then ran HSE06 on five of the defect's structures and on the perfect cell, with the atoms held. Those are the states that were stable in r²SCAN or might become so, and the hybrid hasn't tested any other charge. The valence-band top is the perfect cell's highest level, moved by r²SCAN's step from its k-point to the true top, and the gap of 1.6 eV is HSE06's by our DFT code.", "A charge of +1 isn't counted, since its last carriers may belong to the host, and stay near the defect only in so small a cell. But it may be a real state of the defect.", "As the Fermi level rises through the gap, the defect's charge seems to go from +1 to 0, then −1, then −2. (+1/0) isn't settled, and came out 0.28 eV above the valence-band top and 1.36 eV below the conduction-band bottom. (0/−1) lies 0.93 eV above the valence-band top and 0.71 eV below the conduction-band bottom. (−1/−2) lies 1.30 eV above the valence-band top and 0.34 eV below the conduction-band bottom.", "Counting from the valence-band top, the study from r²SCAN's energies, in the same gap, has (0/−1) at 1.25 eV.", "At a charge of −2, its 4 nearest O (at first 1.99 Å away) move about 0.25 Å outwards. At a charge of −1, with one unpaired electron and 44% of the atoms' spin on one Ag, its 4 nearest O (at first 1.99 Å away) move by 0.1 to 0.4 Å outwards. At a charge of 0, with two unpaired electrons and 53% of the atoms' spin on two Ag and two O, its 4 nearest O (at first 1.99 Å away) move about 0.15 Å outwards. At a charge of +1, with one unpaired electron and 66% of the atoms' spin on three Ag and three O, its 4 nearest O (at first 1.99 Å away) move about 0.15 Å outwards.", "At a charge of +1, HSE06 leaves a force of 0.7 eV/Å, net of any in the perfect cell, on an atom, so that state might gain up to some tenths of an eV by relaxing.", "The study in r²SCAN has these doubts, which the hybrid hasn't tested. With the Fermi level at the conduction-band bottom, Ag on Zn's site and a distant vacancy of Ag together cost 0.7 eV less, so there this vacancy may turn into such a pair."], "on_the_method": {"known_error": "This sort of defect wasn't checked systematically, but donors' levels deeper than 0.1 eV were 0.3 eV from measured ones on average, and anion vacancies' 0.5 eV."}}, "run_times": {"this_property": ["Our DFT code, r²SCAN single point (8 atoms, 5×5×5 k-mesh): 4 s on 4 vCPUs (AMD EPYC 9R45).", "Our DFT code, HSE06 single point (8 atoms, 6×6×6 k-mesh): 22 s on 16 vCPUs (AMD EPYC).", "Our DFT code, r²SCAN single point with band energies (8 atoms, 6×6×6 k-mesh, bands at 4 k-points): 7 s on 4 vCPUs (AMD EPYC).", "Our DFT code, r²SCAN DFPT Γ-point phonons, permittivity and Born charges with their ground state (8 atoms, 432 k-points, 12×12×12 k-mesh for the density and further k-points of its own for the field's response): 2.1 min on 16 vCPUs (AMD EPYC).", "pydefect, finite-size charge corrections, 33 runs: 2 to 5 s each on 4 vCPUs, summing to 80 s.", "Its runs, timed or not, include those on the perfect crystal, and the semilocal search for the defect's structures."]}}